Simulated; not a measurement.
{"material": "amorphous Si₈₃B₁₁P₆ oxide", "family": "silicate glasses and oxynitrides", "design": {"base": "Si", "second": "B", "second_percent": 11, "third": "P", "third_percent": 6, "fourth": null, "fourth_percent": 0, "nitrogen": 0}, "nominal_atomic_percent": {"B": 3.7, "O": 66.39, "P": 2.02, "Si": 27.9}, "method": "One cell of this glass, which learned potentials quenched from the melt and DFT then relaxed. One cell's values scatter about the glass's. Springs kept the hot anions from pairing. So fast a quench leaves more disorder than a real glass has, and the composition may really crystallise or unmix. VASP then calculated the cells in r²SCAN+rVV10 at one k-point, without spin. A cell counts as relaxed if no force is over 0.15 eV/Å. A learned potential proposes how the ions follow a strain or a field, and directions in which it slides are pinned. That can leave one cell's modulus a fifth too high. The moduli are Voigt's averages, an upper bound. Neighbours are counted within 1.32 times the cation's usual distance to its three nearest anions, and their means are over the cations. The mean bond length averages each kind of bond's median. The formation energy is from the elements' crystals and molecules, whose runs had their own cutoff and k-meshes, with no correction. The electrons' responses are plain r²SCAN's. The spectrum is of independent electrons on a finer mesh, with the empty bands raised by HSE06's shift. Tauc's line is fitted where α is 30,000 to 200,000 per cm, and no gap is given where it ends well below the cells' lowest transitions. The index is at 633 nm, from ε∞ in a finite field, with that spectrum's dispersion.", "check_against_measurements": {"summary": "Against measurements on dense films and bulk glasses of oxides and oxynitrides, this method's mean error, and its root-mean-square error in a change, were: density 1% low and 5% (45 cases); Young's modulus 18% low and 21% (29 cases); index 1% high and 3% (34 cases); dielectric constant κ 3% low and 37% (76 cases); Tauc gap 13% low and 23% (31 cases, and 1 with no value). Over amorphous materials of all sorts, they were 1% high and 2% for 50 bond lengths, and 1% high and 13% for 53 coordination numbers. No formation energy or thermal conductivity was compared.", "properties": {"density": {"bar": "met", "least_change_taken_as_resolved": "12%"}, "Young's modulus": {"bar": "missed, with an error in a change of 21% (23% among films), against a bar of 11% and 64% for predicting no change", "least_change_taken_as_resolved": "26%"}, "refractive index": {"bar": "missed, with an error in a change of 4.1% among films, against a bar of 3.5% and 19% for predicting no change", "least_change_taken_as_resolved": "7%"}, "dielectric constant κ": {"bar": "missed, with an error in a change of 37% (45% among films), against a bar of 15% and 90% for predicting no change", "least_change_taken_as_resolved": "57%"}, "Tauc gap": {"bar": "missed, with an error in a change of 23%, against a bar of 9% and 39% for predicting no change", "least_change_taken_as_resolved": "26%"}, "mean bond length": {"bar": "missed, with an error in a change of 2.7% among films, against a bar of 2% and 22% for predicting no change", "least_change_taken_as_resolved": "4%"}, "mean coordination number": {"bar": "missed, with an error in a change of 13% (15% among films), against a bar of 10% and 69% for predicting no change", "least_change_taken_as_resolved": "17%"}}}, "atoms_in_the_cell": {"B": 4, "O": 67, "P": 2, "Si": 28}, "density_g_per_cm3": 2.198, "youngs_modulus_gpa": 50.164, "mean_coordination": 3.882, "mean_bond_length_angstrom": 1.596, "formation_energy_ev_per_atom": -2.853, "static_dielectric_constant": 3.685, "refractive_index": 1.463, "tauc_gap_ev": 8.268, "bulk_modulus_gpa": 27.791, "shear_modulus_gpa": 20.916, "electronic_dielectric_constant": 2.118, "hse06_gap_between_levels_at_gamma_ev": 6.846, "failures": [], "structure_from_the_learned_potential": {"cubic_cell_side_angstrom": 11.426, "positions_angstrom": {"B": [[9.316, 9.805, 8.741], [9.757, 8.471, 3.273], [3.774, 8.723, 4.191], [0.714, 5.639, 1.712]], "O": [[4.678, 8.031, 4.942], [11.29, 4.607, 1.963], [6.459, 2.831, 9.402], [2.537, 3.81, 0.135], [9.368, 6.802, 11.304], [4.986, 0.696, 5.067], [7.032, 6.329, 1.42], [1.865, 3.342, 3.159], [3.438, 9.989, 4.597], [8.412, 9.905, 7.736], [1.328, 6.279, 2.768], [5.867, 0.187, 9.549], [11.157, 7.381, 9.623], [10.043, 8.138, 4.557], [0.126, 2.028, 1.596], [6.423, 9.106, 9.295], [1.291, 9.851, 9.775], [2.395, 1.213, 0.534], [10.273, 5.098, 8.461], [3.705, 10.244, 8.535], [4.502, 1.315, 8.023], [6.465, 8.893, 2.426], [4.273, 3.009, 4.459], [1.959, 8.727, 7.381], [8.183, 1.611, 11.018], [4.375, 2.163, 10.646], [9.55, 3.586, 6.352], [3.494, 6.011, 1.403], [6.721, 3.855, 1.903], [8.821, 7.803, 2.552], [8.894, 3.068, 8.869], [6.934, 7.73, 7.162], [5.554, 5.979, 8.642], [7.495, 8.605, 0.194], [9.52, 11.203, 0.889], [10.452, 9.503, 2.722], [10.335, 7.248, 7.014], [3.724, 5.789, 4.037], [10.707, 8.948, 0.106], [5.71, 5.793, 5.971], [4.824, 10.952, 2.653], [5.198, 7.488, 10.808], [1.107, 5.926, 0.417], [7.81, 5.208, 7.518], [0.261, 0.878, 10.495], [1.165, 6.23, 7.889], [1.258, 11.368, 7.985], [3.31, 6.548, 6.551], [2.868, 0.985, 3.603], [10.85, 3.066, 4.046], [0.626, 10.884, 1.245], [8.556, 1.959, 2.173], [3.32, 5.865, 10.164], [7.981, 4.256, 11.101], [6.127, 2.721, 6.212], [10.361, 5.564, 4.89], [4.077, 2.638, 1.876], [6.51, 2.09, 3.781], [0.972, 7.22, 5.463], [8.426, 3.951, 3.948], [7.029, 11.413, 1.438], [5.265, 9.894, 0.267], [10.259, 10.749, 8.944], [3.165, 8.155, 3.1], [5.546, 4.96, 11.154], [9.154, 8.71, 9.582], [5.902, 10.321, 7.148]], "P": [[5.525, 2.187, 5.006], [10.038, 7.887, 10.597]], "Si": [[11.047, 6.471, 8.271], [2.135, 9.996, 8.359], [6.936, 9.222, 7.777], [6.864, 4.901, 0.679], [4.02, 11.342, 3.979], [0.341, 11.151, 9.355], [4.991, 11.161, 8.211], [3.248, 2.53, 3.266], [5.916, 10.276, 1.705], [0.827, 0.931, 0.611], [7.495, 7.854, 1.643], [7.585, 2.999, 2.955], [7.903, 2.945, 10.133], [10.647, 10.114, 1.252], [2.63, 5.424, 0.13], [6.52, 6.156, 7.344], [6.09, 8.813, 10.812], [5.306, 1.728, 9.419], [2.941, 6.561, 2.826], [1.882, 7.211, 6.821], [9.087, 4.23, 7.768], [3.387, 2.469, 0.415], [0.299, 3.219, 2.692], [4.393, 6.48, 5.355], [8.316, 0.844, 1.01], [9.796, 4.045, 4.817], [10.773, 7.027, 5.446], [4.938, 6.064, 10.128]]}}, "structure_relaxed_by_dft": {"cubic_cell_side_angstrom": 11.405, "positions_angstrom": {"B": [[9.302, 9.765, 8.734], [9.731, 8.456, 3.277], [3.757, 8.717, 4.187], [0.685, 5.64, 1.689]], "O": [[4.663, 8.017, 4.934], [11.243, 4.604, 1.951], [6.452, 2.848, 9.369], [2.532, 3.809, 0.123], [9.373, 6.793, 11.32], [4.965, 0.71, 5.059], [7.007, 6.314, 1.419], [1.862, 3.374, 3.136], [3.423, 9.983, 4.603], [8.409, 9.875, 7.718], [1.298, 6.29, 2.742], [5.891, 0.201, 9.524], [11.137, 7.368, 9.615], [10.035, 8.116, 4.556], [0.135, 2.027, 1.585], [6.414, 9.104, 9.27], [1.323, 9.826, 9.784], [2.408, 1.211, 0.531], [10.258, 5.08, 8.461], [3.724, 10.214, 8.53], [4.493, 1.309, 8.004], [6.398, 8.875, 2.415], [4.267, 3.021, 4.457], [1.978, 8.688, 7.387], [8.149, 1.613, 11.007], [4.387, 2.163, 10.626], [9.543, 3.566, 6.342], [3.466, 6.015, 1.385], [6.702, 3.835, 1.894], [8.757, 7.814, 2.584], [8.894, 3.039, 8.858], [6.929, 7.702, 7.145], [5.547, 5.952, 8.615], [7.469, 8.589, 0.199], [9.51, 11.19, 0.886], [10.44, 9.467, 2.707], [10.335, 7.233, 7.011], [3.702, 5.785, 4.014], [10.689, 8.948, 0.089], [5.717, 5.767, 5.936], [4.79, 10.951, 2.644], [5.182, 7.475, 10.767], [1.08, 5.916, 0.39], [7.809, 5.188, 7.51], [0.272, 0.872, 10.472], [1.177, 6.199, 7.892], [1.265, 11.318, 7.968], [3.324, 6.514, 6.543], [2.845, 1.008, 3.598], [10.831, 3.055, 4.034], [0.642, 10.861, 1.246], [8.542, 1.949, 2.185], [3.301, 5.863, 10.123], [7.967, 4.263, 11.072], [6.1, 2.722, 6.22], [10.355, 5.549, 4.887], [4.077, 2.648, 1.873], [6.497, 2.098, 3.794], [0.992, 7.193, 5.46], [8.409, 3.957, 3.944], [7.012, 11.385, 1.442], [5.238, 9.89, 0.248], [10.256, 10.693, 8.954], [3.143, 8.157, 3.092], [5.517, 4.945, 11.135], [9.124, 8.668, 9.574], [5.903, 10.306, 7.117]], "P": [[5.509, 2.194, 5.007], [10.023, 7.87, 10.589]], "Si": [[11.039, 6.449, 8.269], [2.155, 9.958, 8.359], [6.928, 9.198, 7.75], [6.84, 4.888, 0.676], [3.99, 11.337, 3.975], [0.355, 11.114, 9.345], [5.002, 11.14, 8.195], [3.239, 2.552, 3.261], [5.877, 10.269, 1.696], [0.84, 0.928, 0.609], [7.45, 7.842, 1.654], [7.57, 2.995, 2.956], [7.891, 2.943, 10.114], [10.636, 10.099, 1.25], [2.607, 5.425, 0.11], [6.514, 6.126, 7.318], [6.07, 8.802, 10.783], [5.307, 1.738, 9.39], [2.912, 6.566, 2.81], [1.898, 7.175, 6.822], [9.083, 4.206, 7.759], [3.391, 2.476, 0.41], [0.294, 3.222, 2.678], [4.393, 6.457, 5.334], [8.297, 0.841, 1.016], [9.783, 4.034, 4.81], [10.771, 7.01, 5.442], [4.921, 6.046, 10.096]]}}, "run_times": ["melt and quench on the learned potential PET-MAD-S 1.6 (with VASP's single points, to correct its pressure), 6 runs (99 to 101 atoms): 5,844 to 6,257 s each on 4 vCPUs (AMD EPYC).", "r²SCAN+rVV10 relaxation in VASP, 6 runs (99 to 101 atoms): 256 to 449 s each on 16 vCPUs (AMD EPYC, Intel Xeon).", "r²SCAN response to a field in VASP, 4 runs (101 atoms): 1,141 to 1,500 s each on 16 vCPUs (AMD EPYC).", "r²SCAN response to a field in VASP (again, by damped steps, as the Born charges had missed their sum rule), 4 runs (101 atoms): 1,635 to 6,143 s each on 16 vCPUs (AMD EPYC).", "r²SCAN+rVV10 force constants in VASP, 4 runs (101 atoms): 391 to 1,059 s each on 16 vCPUs (AMD EPYC, Intel Xeon).", "r²SCAN+rVV10 elastic constants in VASP, 6 runs (99 to 101 atoms): 645 to 1,046 s each on 16 vCPUs (AMD EPYC, Intel Xeon).", "HSE06 levels in VASP, 4 runs (101 atoms): 145 to 308 s each on 16 vCPUs (AMD EPYC, Intel Xeon).", "r²SCAN optical spectrum in VASP, 4 runs (101 atoms): 370 to 1,169 s each on 16 vCPUs (AMD EPYC, Intel Xeon)."]}